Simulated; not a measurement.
{"formula": "FeC6N6H4", "space_group": "P2_1/c", "property": "infrared spectrum", "method": {"name": "r²SCAN+rVV10, from the harmonic vibrations at Γ and the Born charges, with the response to a field in r²SCAN", "program": "dft", "known_error": "In our tests of r²SCAN on 200 measured infrared and Raman lines of 41 crystals, half of the frequencies were within 1.6% and nine in ten within 7%, soft ones worst, but no intensity was compared with a measurement."}, "notes": ["By symmetry, the optical modes are 24Ag + 24Bg, seen in Raman spectra alone; and 26Au + 25Bu, seen in infrared spectra alone.", "Only a few kinds of bond are examined in naming a mode's motion, so it may also stretch others.", "The lines are at their harmonic, transverse frequencies. Stability away from Γ wasn't calculated. Intensities are areas, averaged over directions and for a mole of the formula as it's written. A relative one has the largest as 100, and is null where symmetry forbids the line. Brackets give the direction of the field that is absorbed. Only the main shares of the kinetic energy are given.", "The remaining notes are on the crystal's structure and ground state.", "In a crystal of molecules, the gap in r²SCAN+rVV10 was typically 35 to 45% narrower than by G₀W₀ in our tests."], "caution": "Some of these results are doubtful; see the notes after them.", "structure": {"cell": {"a": 6.114, "b": 10.764, "c": 6.944, "beta": 104.78}, "sites": [["Fe", "2a", 0, 0, 0], ["C", "4e", 0.1419, 0.051, 0.8071], ["C", "4e", 0.1708, 0.645, 0.5338], ["C", "4e", 0.2266, 0.0741, 0.2026], ["N", "4e", 0.2291, 0.0809, 0.6848], ["N", "4e", 0.2811, 0.7339, 0.5558], ["N", "4e", 0.3642, 0.1165, 0.3345], ["H", "4e", 0.2908, 0.098, 0.5621], ["H", "4e", 0.4157, 0.7009, 0.094]], "relaxed_in": "r²SCAN+rVV10", "starting_structure": "a measured one from the Crystallography Open Database"}, "values": {"infrared_active_lines": 51, "strongest_line_cm-1": 3093, "its_intensity_km_per_mol": 10714, "total_intensity_km_per_mol": 35695, "highest_polar_longitudinal_frequency_cm-1": 3232, "lines": [{"frequency_cm-1": 24, "symmetry": "Au (∥ b)", "relative_intensity": 0, "raman_active": false, "kinetic_energy": "N 35%, C 34%, Fe 30%"}, {"frequency_cm-1": 61, "symmetry": "Ag", "relative_intensity": null, "raman_active": true, "kinetic_energy": "N 73%, C 25%", "motion": "shifts HCN groups"}, {"frequency_cm-1": 68, "symmetry": "Bg", "relative_intensity": null, "raman_active": true, "kinetic_energy": "N 73%, C 24%", "motion": "shifts HCN groups"}, {"frequency_cm-1": 72, "symmetry": "Bu (⊥ b)", "relative_intensity": 0, "raman_active": false, "kinetic_energy": "N 50%, C 27%, Fe 21%", "motion": "shifts HCN groups"}, {"frequency_cm-1": 76, "symmetry": "Ag", "relative_intensity": null, "raman_active": true, "kinetic_energy": "N 72%, C 25%", "motion": "shifts HCN groups"}, {"frequency_cm-1": 78, "symmetry": "Au (∥ b)", "relative_intensity": 0, "raman_active": false, "kinetic_energy": "N 57%, C 22%, Fe 18%"}, {"frequency_cm-1": 82, "symmetry": "Bg", "relative_intensity": null, "raman_active": true, "kinetic_energy": "N 74%, C 23%", "motion": "shifts HCN groups"}, {"frequency_cm-1": 83, "symmetry": "Ag", "relative_intensity": null, "raman_active": true, "kinetic_energy": "N 72%, C 25%", "motion": "shifts HCN groups"}, {"frequency_cm-1": 101, "symmetry": "Bg", "relative_intensity": null, "raman_active": true, "kinetic_energy": "N 71%, C 28%"}, {"frequency_cm-1": 104, "symmetry": "Bu (⊥ b)", "relative_intensity": 0, "raman_active": false, "kinetic_energy": "N 84%", "motion": "shifts HCN groups"}, {"frequency_cm-1": 111, "symmetry": "Au (∥ b)", "relative_intensity": 0, "raman_active": false, "kinetic_energy": "N 81%", "motion": "shifts HCN groups"}, {"frequency_cm-1": 114, "symmetry": "Bu (⊥ b)", "relative_intensity": 0, "raman_active": false, "kinetic_energy": "N 79%"}, {"frequency_cm-1": 118, "symmetry": "Ag", "relative_intensity": null, "raman_active": true, "kinetic_energy": "N 88%", "motion": "shifts HCN groups"}, {"frequency_cm-1": 119, "symmetry": "Au (∥ b)", "relative_intensity": 0, "raman_active": false, "kinetic_energy": "N 79%", "motion": "shifts HCN groups"}, {"frequency_cm-1": 121, "symmetry": "Bg", "relative_intensity": null, "raman_active": true, "kinetic_energy": "N 86%", "motion": "shifts HCN groups"}, {"frequency_cm-1": 128, "symmetry": "Bu (⊥ b)", "relative_intensity": 0, "raman_active": false, "kinetic_energy": "N 77%", "motion": "shifts HCN groups"}, {"frequency_cm-1": 131, "symmetry": "Bu (⊥ b)", "relative_intensity": 0, "raman_active": false, "kinetic_energy": "N 86%", "motion": "shifts CN groups"}, {"frequency_cm-1": 136, "symmetry": "Au (∥ b)", "relative_intensity": 0, "raman_active": false, "kinetic_energy": "N 83%"}, {"frequency_cm-1": 139, "symmetry": "Au (∥ b)", "relative_intensity": 0, "raman_active": false, "kinetic_energy": "N 86%", "motion": "shifts HCN groups"}, {"frequency_cm-1": 142, "symmetry": "Ag", "relative_intensity": null, "raman_active": true, "kinetic_energy": "N 89%"}, {"frequency_cm-1": 144, "symmetry": "Bg", "relative_intensity": null, "raman_active": true, "kinetic_energy": "N 88%"}, {"frequency_cm-1": 177, "symmetry": "Au (∥ b)", "relative_intensity": 0, "raman_active": false, "kinetic_energy": "N 46%, Fe 33%, C 19%"}, {"frequency_cm-1": 188, "symmetry": "Bu (⊥ b)", "relative_intensity": 1, "raman_active": false, "kinetic_energy": "N 57%, Fe 30%"}, {"frequency_cm-1": 194, "symmetry": "Ag", "relative_intensity": null, "raman_active": true, "kinetic_energy": "N 85%", "motion": "shifts CN groups"}, {"frequency_cm-1": 199, "symmetry": "Bg", "relative_intensity": null, "raman_active": true, "kinetic_energy": "N 83%", "motion": "shifts CN groups"}, {"frequency_cm-1": 222, "symmetry": "Bu (⊥ b)", "relative_intensity": 2, "raman_active": false, "kinetic_energy": "N 72%"}, {"frequency_cm-1": 226, "symmetry": "Au (∥ b)", "relative_intensity": 0, "raman_active": false, "kinetic_energy": "N 77%"}, {"frequency_cm-1": 343, "symmetry": "Ag", "relative_intensity": null, "raman_active": true, "kinetic_energy": "C 75%, N 23%", "motion": "turns HCN groups"}, {"frequency_cm-1": 344, "symmetry": "Bg", "relative_intensity": null, "raman_active": true, "kinetic_energy": "C 75%, N 23%", "motion": "turns HCN groups"}, {"frequency_cm-1": 349, "symmetry": "Ag", "relative_intensity": null, "raman_active": true, "kinetic_energy": "C 73%, N 25%"}, {"frequency_cm-1": 353, "symmetry": "Bg", "relative_intensity": null, "raman_active": true, "kinetic_energy": "C 72%, N 28%"}, {"frequency_cm-1": 358, "symmetry": "Ag", "relative_intensity": null, "raman_active": true, "kinetic_energy": "C 73%, N 27%"}, {"frequency_cm-1": 359, "symmetry": "Bg", "relative_intensity": null, "raman_active": true, "kinetic_energy": "C 72%, N 28%"}, {"frequency_cm-1": 407, "symmetry": "Ag", "relative_intensity": null, "raman_active": true, "kinetic_energy": "N 54%, C 42%", "motion": "shifts HCN groups"}, {"frequency_cm-1": 412, "symmetry": "Bg", "relative_intensity": null, "raman_active": true, "kinetic_energy": "N 55%, C 42%", "motion": "shifts HCN groups"}, {"frequency_cm-1": 423, "symmetry": "Ag", "relative_intensity": null, "raman_active": true, "kinetic_energy": "N 53%, C 42%", "motion": "shifts HCN groups"}, {"frequency_cm-1": 429, "symmetry": "Bg", "relative_intensity": null, "raman_active": true, "kinetic_energy": "N 54%, C 41%", "motion": "shifts HCN groups"}, {"frequency_cm-1": 430, "symmetry": "Au (∥ b)", "relative_intensity": 0, "raman_active": false, "kinetic_energy": "C 47%, N 32%, Fe 18%"}, {"frequency_cm-1": 432, "symmetry": "Bu (⊥ b)", "relative_intensity": 0, "raman_active": false, "kinetic_energy": "C 48%, N 31%, Fe 18%"}, {"frequency_cm-1": 443, "symmetry": "Bu (⊥ b)", "relative_intensity": 1, "raman_active": false, "kinetic_energy": "C 49%, N 31%, Fe 18%"}, {"frequency_cm-1": 444, "symmetry": "Au (∥ b)", "relative_intensity": 0, "raman_active": false, "kinetic_energy": "C 48%, N 31%, Fe 18%"}, {"frequency_cm-1": 475, "symmetry": "Bu (⊥ b)", "relative_intensity": 1, "raman_active": false, "kinetic_energy": "C 53%, N 37%"}, {"frequency_cm-1": 477, "symmetry": "Au (∥ b)", "relative_intensity": 1, "raman_active": false, "kinetic_energy": "C 54%, N 36%"}, {"frequency_cm-1": 481, "symmetry": "Ag", "relative_intensity": null, "raman_active": true, "kinetic_energy": "N 55%, C 42%", "motion": "shifts CN groups"}, {"frequency_cm-1": 484, "symmetry": "Bu (⊥ b)", "relative_intensity": 0, "raman_active": false, "kinetic_energy": "C 88%"}, {"frequency_cm-1": 485, "symmetry": "Au (∥ b)", "relative_intensity": 0, "raman_active": false, "kinetic_energy": "C 88%"}, {"frequency_cm-1": 489, "symmetry": "Bu (⊥ b)", "relative_intensity": 0, "raman_active": false, "kinetic_energy": "C 88%", "motion": "turns HCN groups"}, {"frequency_cm-1": 489, "symmetry": "Au (∥ b)", "relative_intensity": 0, "raman_active": false, "kinetic_energy": "C 88%", "motion": "turns HCN groups"}, {"frequency_cm-1": 490, "symmetry": "Bg", "relative_intensity": null, "raman_active": true, "kinetic_energy": "N 51%, C 46%"}, {"frequency_cm-1": 498, "symmetry": "Au (∥ b)", "relative_intensity": 0, "raman_active": false, "kinetic_energy": "C 86%"}, {"frequency_cm-1": 498, "symmetry": "Bu (⊥ b)", "relative_intensity": 0, "raman_active": false, "kinetic_energy": "C 86%"}, {"frequency_cm-1": 524, "symmetry": "Ag", "relative_intensity": null, "raman_active": true, "kinetic_energy": "C 91%", "motion": "turns HCN groups"}, {"frequency_cm-1": 525, "symmetry": "Ag", "relative_intensity": null, "raman_active": true, "kinetic_energy": "C 92%", "motion": "turns HCN groups"}, {"frequency_cm-1": 525, "symmetry": "Bg", "relative_intensity": null, "raman_active": true, "kinetic_energy": "C 89%"}, {"frequency_cm-1": 526, "symmetry": "Bg", "relative_intensity": null, "raman_active": true, "kinetic_energy": "C 92%", "motion": "turns HCN groups"}, {"frequency_cm-1": 530, "symmetry": "Ag", "relative_intensity": null, "raman_active": true, "kinetic_energy": "C 91%"}, {"frequency_cm-1": 530, "symmetry": "Bg", "relative_intensity": null, "raman_active": true, "kinetic_energy": "C 89%"}, {"frequency_cm-1": 610, "symmetry": "Au (∥ b)", "relative_intensity": 4, "raman_active": false, "kinetic_energy": "C 54%, Fe 38%"}, {"frequency_cm-1": 619, "symmetry": "Bu (⊥ b)", "relative_intensity": 3, "raman_active": false, "kinetic_energy": "C 53%, Fe 39%"}, {"frequency_cm-1": 623, "symmetry": "Bu (⊥ b)", "relative_intensity": 3, "raman_active": false, "kinetic_energy": "C 53%, Fe 39%"}, {"frequency_cm-1": 624, "symmetry": "Au (∥ b)", "relative_intensity": 0, "raman_active": false, "kinetic_energy": "C 54%, Fe 40%"}, {"frequency_cm-1": 626, "symmetry": "Au (∥ b)", "relative_intensity": 0, "raman_active": false, "kinetic_energy": "C 49%, Fe 38%"}, {"frequency_cm-1": 631, "symmetry": "Bu (⊥ b)", "relative_intensity": 0, "raman_active": false, "kinetic_energy": "C 51%, Fe 39%"}, {"frequency_cm-1": 731, "symmetry": "Au (∥ b)", "relative_intensity": 1, "raman_active": false, "kinetic_energy": "H 93%", "motion": "turns HCN groups"}, {"frequency_cm-1": 734, "symmetry": "Ag", "relative_intensity": null, "raman_active": true, "kinetic_energy": "H 94%", "motion": "turns HCN groups"}, {"frequency_cm-1": 736, "symmetry": "Bu (⊥ b)", "relative_intensity": 1, "raman_active": false, "kinetic_energy": "H 92%", "motion": "turns HCN groups"}, {"frequency_cm-1": 736, "symmetry": "Bg", "relative_intensity": null, "raman_active": true, "kinetic_energy": "H 94%", "motion": "turns HCN groups"}, {"frequency_cm-1": 761, "symmetry": "Ag", "relative_intensity": null, "raman_active": true, "kinetic_energy": "H 95%", "motion": "bends HCN groups"}, {"frequency_cm-1": 764, "symmetry": "Au (∥ b)", "relative_intensity": 0, "raman_active": false, "kinetic_energy": "H 91%", "motion": "bends HCN groups"}, {"frequency_cm-1": 765, "symmetry": "Bg", "relative_intensity": null, "raman_active": true, "kinetic_energy": "H 94%", "motion": "bends HCN groups"}, {"frequency_cm-1": 766, "symmetry": "Bu (⊥ b)", "relative_intensity": 2, "raman_active": false, "kinetic_energy": "H 93%", "motion": "bends HCN groups"}, {"frequency_cm-1": 916, "symmetry": "Au (∥ b)", "relative_intensity": 0, "raman_active": false, "kinetic_energy": "H 95%", "motion": "bends HCN groups"}, {"frequency_cm-1": 922, "symmetry": "Bu (⊥ b)", "relative_intensity": 3, "raman_active": false, "kinetic_energy": "H 95%", "motion": "bends HCN groups"}, {"frequency_cm-1": 922, "symmetry": "Bg", "relative_intensity": null, "raman_active": true, "kinetic_energy": "H 94%", "motion": "bends HCN groups"}, {"frequency_cm-1": 922, "symmetry": "Ag", "relative_intensity": null, "raman_active": true, "kinetic_energy": "H 95%", "motion": "bends HCN groups"}, {"frequency_cm-1": 929, "symmetry": "Ag", "relative_intensity": null, "raman_active": true, "kinetic_energy": "H 95%", "motion": "turns HCN groups"}, {"frequency_cm-1": 932, "symmetry": "Bu (⊥ b)", "relative_intensity": 4, "raman_active": false, "kinetic_energy": "H 95%", "motion": "turns HCN groups"}, {"frequency_cm-1": 965, "symmetry": "Bg", "relative_intensity": null, "raman_active": true, "kinetic_energy": "H 95%", "motion": "turns HCN groups"}, {"frequency_cm-1": 968, "symmetry": "Au (∥ b)", "relative_intensity": 0, "raman_active": false, "kinetic_energy": "H 95%", "motion": "turns HCN groups"}, {"frequency_cm-1": 2057, "symmetry": "Au (∥ b)", "relative_intensity": 2, "raman_active": false, "kinetic_energy": "C 50%, H 28%, N 22%", "motion": "stretches C–N"}, {"frequency_cm-1": 2076, "symmetry": "Bg", "relative_intensity": null, "raman_active": true, "kinetic_energy": "C 51%, H 26%, N 23%", "motion": "stretches C–N"}, {"frequency_cm-1": 2082, "symmetry": "Bu (⊥ b)", "relative_intensity": 6, "raman_active": false, "kinetic_energy": "C 50%, H 27%, N 23%", "motion": "stretches C–N"}, {"frequency_cm-1": 2094, "symmetry": "Ag", "relative_intensity": null, "raman_active": true, "kinetic_energy": "C 52%, H 27%, N 22%", "motion": "stretches C–N"}, {"frequency_cm-1": 2111, "symmetry": "Au (∥ b)", "relative_intensity": 4, "raman_active": false, "kinetic_energy": "C 55%, N 37%", "motion": "stretches C–N"}, {"frequency_cm-1": 2117, "symmetry": "Bu (⊥ b)", "relative_intensity": 15, "raman_active": false, "kinetic_energy": "C 55%, N 38%", "motion": "stretches C–N"}, {"frequency_cm-1": 2134, "symmetry": "Bu (⊥ b)", "relative_intensity": 7, "raman_active": false, "kinetic_energy": "C 56%, N 39%", "motion": "stretches C–N"}, {"frequency_cm-1": 2138, "symmetry": "Au (∥ b)", "relative_intensity": 1, "raman_active": false, "kinetic_energy": "C 56%, N 40%", "motion": "stretches C–N"}, {"frequency_cm-1": 2146, "symmetry": "Ag", "relative_intensity": null, "raman_active": true, "kinetic_energy": "C 57%, N 43%", "motion": "stretches C–N"}, {"frequency_cm-1": 2152, "symmetry": "Bg", "relative_intensity": null, "raman_active": true, "kinetic_energy": "C 57%, N 37%", "motion": "stretches C–N"}, {"frequency_cm-1": 2169, "symmetry": "Ag", "relative_intensity": null, "raman_active": true, "kinetic_energy": "C 55%, N 30%", "motion": "stretches C–N"}, {"frequency_cm-1": 2169, "symmetry": "Bg", "relative_intensity": null, "raman_active": true, "kinetic_energy": "C 56%, N 37%", "motion": "stretches C–N"}, {"frequency_cm-1": 2618, "symmetry": "Au (∥ b)", "relative_intensity": 78, "raman_active": false, "kinetic_energy": "H 66%, N 26%", "motion": "stretches N–H"}, {"frequency_cm-1": 2619, "symmetry": "Bu (⊥ b)", "relative_intensity": 87, "raman_active": false, "kinetic_energy": "H 67%, N 26%", "motion": "stretches N–H"}, {"frequency_cm-1": 2632, "symmetry": "Ag", "relative_intensity": null, "raman_active": true, "kinetic_energy": "H 65%, N 27%", "motion": "stretches N–H"}, {"frequency_cm-1": 2761, "symmetry": "Bg", "relative_intensity": null, "raman_active": true, "kinetic_energy": "H 68%, N 24%", "motion": "stretches N–H"}, {"frequency_cm-1": 3093, "symmetry": "Bu (⊥ b)", "relative_intensity": 100, "raman_active": false, "kinetic_energy": "H 83%", "motion": "stretches N–H"}, {"frequency_cm-1": 3095, "symmetry": "Au (∥ b)", "relative_intensity": 0, "raman_active": false, "kinetic_energy": "H 84%", "motion": "stretches N–H"}, {"frequency_cm-1": 3096, "symmetry": "Ag", "relative_intensity": null, "raman_active": true, "kinetic_energy": "H 83%, N 15%", "motion": "stretches N–H"}, {"frequency_cm-1": 3098, "symmetry": "Bg", "relative_intensity": null, "raman_active": true, "kinetic_energy": "H 83%, N 15%", "motion": "stretches N–H"}]}, "ground_state": {"method": "r²SCAN+rVV10", "program": "dft", "energy_above_hull_meV_per_atom": 376, "magnetic_order": "none"}, "notes_on_the_results": {"notes": ["The second strongest line, at 2619 cm⁻¹, is 87% as strong as the strongest, so a small error could make them change places.", "The Born charges, as means over directions and each element's atoms, are −2.60 for Fe, 1.13 for C, −1.44 for N and 1.12 for H. A line's dipole needn't follow from the mean Born charges, since their principal values run from 0.29 to 2.80 for C, from −3.63 to −0.33 for N and from 0.39 to 2.92 for H.", "The lowest vibration at Γ, at 24 cm⁻¹, is too near zero to tell whether the crystal would distort.", "A proton lies in a short hydrogen bond, which harmonic vibrations describe poorly.", "The remaining notes are on the crystal's structure and ground state.", "Its volume ends 5% smaller than in the measured structure from which it began. The calculation leaves out thermal and zero-point expansion."]}, "run_times": {"this_property": ["r²SCAN+rVV10 finite-difference Γ-point phonons with their ground state (34 atoms, 24 k-points): 3.0 min on 16 vCPUs (AMD EPYC).", "r²SCAN DFPT permittivity and Born charges with their ground state (34 atoms, 24 k-points, further k-points of its own for the field's response): 13 s on 16 vCPUs (Intel Xeon).", "Together these used 51 vCPU-minutes."]}}